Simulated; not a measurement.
{"formula": "La4Al5Br2", "space_group": "Cmmm", "property": "electric field gradients and quadrupole couplings", "method": {"name": "r²SCAN", "program": "dft", "known_error": "In our tests on 74 crystals, 83 quadrupole couplings of various elements lay typically 10% from the measured ones, and within 25% four times in five, though small ones can be far off."}, "notes": ["The gradients are for atoms at rest. Vzz is the tensor's principal value of largest size. A coupling is the size of eQVzz/h, for the isotope's tabulated quadrupole moment Q (Stone, IAEA, INDC(NDS)-0833, 2021). A site's number counts its element's sites in the structure's order."], "caution": "Some of these results are doubtful; see the notes after them.", "structure": {"cell": {"a": 16.288, "b": 17.314, "c": 4.366}, "sites": [["La", "4g", 0.2343, 0, 0], ["La", "4i", 0, 0.1352, 0], ["La", "8q", 0.1419, 0.3183, 0.5], ["Al", "4h", 0.0793, 0, 0.5], ["Al", "8p", 0.2138, 0.1844, 0], ["Al", "8q", 0.1517, 0.1323, 0.5], ["Br", "4h", 0.3767, 0, 0.5], ["Br", "4i", 0, 0.3266, 0]], "relaxed_in": "r²SCAN", "starting_structure": "a measured one from the Crystallography Open Database"}, "values": {"sites": {"La1": {"Vzz_1e21_V_per_m2": -7.53, "asymmetry": 0.36, "isotope": "139La", "quadrupole_coupling_size_MHz": 37.5, "highest_NQR_line_MHz": 7.93}, "La2": {"Vzz_1e21_V_per_m2": 8.77, "asymmetry": 0.16, "isotope": "139La", "quadrupole_coupling_size_MHz": 43.7, "highest_NQR_line_MHz": 9.33}, "La3": {"Vzz_1e21_V_per_m2": 2.17, "asymmetry": 0.27, "isotope": "139La", "quadrupole_coupling_size_MHz": 10.8, "highest_NQR_line_MHz": 2.3}, "Al1": {"Vzz_1e21_V_per_m2": 1.34, "asymmetry": 0.42, "isotope": "27Al", "quadrupole_coupling_size_MHz": 4.76, "highest_NQR_line_MHz": 1.38}, "Al2": {"Vzz_1e21_V_per_m2": -0.3, "asymmetry": 0.97, "isotope": "27Al", "quadrupole_coupling_size_MHz": 1.07, "highest_NQR_line_MHz": 0.284}, "Al3": {"Vzz_1e21_V_per_m2": -0.38, "asymmetry": 0.21, "isotope": "27Al", "quadrupole_coupling_size_MHz": 1.34, "highest_NQR_line_MHz": 0.4}, "Br1": {"Vzz_1e21_V_per_m2": 4.98, "asymmetry": 0.49, "Vzz_axis": "along b (towards a neighbouring La)", "isotope": "79Br", "quadrupole_coupling_size_MHz": 37.2, "highest_NQR_line_MHz": 19.3}, "Br2": {"Vzz_1e21_V_per_m2": -5.73, "asymmetry": 0.65, "Vzz_axis": "along b (towards a neighbouring La)", "isotope": "79Br", "quadrupole_coupling_size_MHz": 42.8, "highest_NQR_line_MHz": 22.8}}}, "ground_state": {"method": "r²SCAN", "program": "dft", "energy_above_hull_meV_per_atom": 0, "magnetic_order": "none"}, "notes_on_the_results": {"notes": ["By Löwdin's projections, Br1's p orbital along the axis of Vzz holds 1.74 electrons, and the two across it 1.80 each on average; Br2's p orbital along the axis of Vzz holds 1.82 electrons, and the two across it 1.75 each on average. These counts move charge from anions to cations, so they compare only between sites with like neighbours, and to about 0.03 electron. In our tests an imbalance of under 0.2 electron followed the gradient poorly.", "At La1, La2, La3, Al1, Al2 and Al3, a coarser mesh of k-points may change the gradient by up to a quarter, or by 0.04 × 10²¹ V/m² where it is small.", "Where the asymmetry is near 1, Vzz's sign and axis say little."]}, "run_times": {"this_property": ["r²SCAN single point with electric field gradients, 2 runs (22 atoms): 17 s (144 k-points) and 27 s (324 k-points) on 16 vCPUs (AMD EPYC).", "r²SCAN single point (22 atoms, 144 k-points): 28 s on 16 vCPUs (AMD EPYC).", "Together these used 19 vCPU-minutes."]}}